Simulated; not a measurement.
{"formula": "Co2Ni3Cu", "space_group": "P4/mmm", "property": "surface energy and work function", "of": {"face": "(1 0 1)", "termination": "CoNi, with NiCu at 0.79 Å beneath it as cut"}, "method": {"name": "r²SCAN on a slab", "program": "dft", "known_error": "In our r²SCAN tests on four faces of Fe and Ni, work functions were 0.25 to 1.0 eV too low, and Fe's mean surface energy matched measurement; other magnets' are untested."}, "notes": ["The slab was started in the crystal's magnetic order, and no other was tried at the face.", "The surface stress is rough: in our test on one face of a metal, it went from 0.8 to 1.9 N/m with the mesh and the thickness.", "The moments are sizes, for each element's outermost atoms, however deep those lie. Each is within a sphere whose radius is about 0.4 of its atom's shortest bond, so a change in that bond at the face changes the value by that alone.", "The slab is bare and stoichiometric. A learned potential (PET-OMat) chose its cut and starting positions, from which r²SCAN relaxed it. A reconstruction may have been missed, and no other thickness was tried.", "The remaining notes are on the crystal's structure and ground state.", "r²SCAN puts the magnetic metals Cr, Fe and Co too low in energy beside many of their compounds, so one that has been made can seem unstable, most of all where that element is among its competing phases.", "r²SCAN can give a metal moments that are too large, or that the real one lacks, and can choose the wrong order."], "structure": {"cell": {"a": 2.462, "c": 10.606}, "sites": [["Co", "2g", 0, 0, 0.1678], ["Ni", "1c", 0.5, 0.5, 0], ["Ni", "2h", 0.5, 0.5, 0.3295], ["Cu", "1b", 0, 0, 0.5]], "relaxed_in": "r²SCAN", "starting_structure": "a calculated one from the Alexandria database", "slab": {"atoms": 30, "thickness_A": 12.0, "surface_cell": {"a": 2.46, "b": 10.89, "gamma": 90.0}}}, "values": {"surface_energy_J_per_m2": 2.4, "work_function_eV": 4.45, "tensile_surface_stress_averaged_over_directions_N_per_m": 1.8, "outer_atoms_move_out_from_slab_middle_A": {"Ni": -0.11, "Co": -0.15}, "moment_within_spheres_of_topmost_atoms_μB": {"Co": 2.09, "Ni": 0.78}, "their_moment_within_spheres_in_the_crystal_μB": {"Co": 2.0, "Ni": 0.64}}, "ground_state": {"method": "r²SCAN", "program": "dft", "energy_above_hull_meV_per_atom": 30, "magnetic_order": "ferromagnetic"}, "notes_on_the_results": {"notes": ["The cut breaks 29.8 Co–Ni (2.44 to 2.49 Å), 14.9 Ni–Cu (2.51 Å), 11.2 Ni–Ni (2.46 Å), 7.5 Co–Co (2.46 Å) and 3.7 Cu–Cu (2.46 Å) bonds per nm², for the two new faces together."]}, "run_times": {"this_property": ["The learned potential PET-OMat, first guess at the structure, which DFT may not use (6 atoms): 7 s on 4 vCPUs (AMD EPYC).", "The learned potential PET-OMat, screening and relaxations of candidate slabs, 3 runs (at most 96 atoms): from 32 s (1 face) to 93 s (14 faces) on 16 vCPUs (Intel Xeon), summing to 2.8 min.", "r²SCAN relaxation in a fixed cell (6 atoms, 225 k-points, spin-polarised, cell with vacuum, 4 steps): 17 s on 4 vCPUs (AMD EPYC).", "r²SCAN relaxation in a fixed cell, 4 runs (spin-polarised, cell with vacuum, 4 steps): from 98 s (30 atoms, 60 k-points) to 4.5 min (60 atoms, 30 k-points) on 16 vCPUs, summing to 13 min.", "r²SCAN single point (6 atoms, 484 k-points, spin-polarised, cell with vacuum): 22 s on 4 vCPUs (AMD EPYC).", "r²SCAN single point, 8 runs (spin-polarised): from 30 s (6 atoms, 3,388 k-points) to 5.8 min (60 atoms, 66 k-points, cell with vacuum) on 16 vCPUs, summing to 14 min.", "Together these used 8.0 vCPU-hours.", "These runs were for 5 cuts of its faces together."]}}